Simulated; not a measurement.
{"formula": "ZrTiRh2Bi2", "space_group": "Pm", "property": "electric field gradients and quadrupole couplings", "method": {"name": "r²SCAN", "program": "dft", "known_error": "In our tests on 74 crystals, 83 quadrupole couplings of various elements lay typically 10% from the measured ones, and within 25% four times in five, though small ones can be far off."}, "notes": ["The gradients are for atoms at rest. Vzz is the tensor's principal value of largest size. A coupling is the size of eQVzz/h, for the isotope's tabulated quadrupole moment Q (Stone, IAEA, INDC(NDS)-0833, 2021, and for Bi arXiv:2503.19488). A site's number counts its element's sites in the structure's order. The gradients are calculated with harder PAW data than usual, which can change the gradients at elements other than Bi by about a tenth.", "Spin–orbit coupling is left out, which can move the gradients at and beside Bi. In our tests it moved some heavy elements' by next to nothing, and Bi's in Bi₂Se₃ by over half."], "caution": "Some of these results are doubtful; see the notes after them.", "structure": {"cell": {"a": 8.937, "b": 4.473, "c": 13.409, "beta": 109.48}, "sites": [["Zr", "1a", 0, 0, 0], ["Zr", "1a", 0.248, 0, 0.4991], ["Zr", "1a", 0.4988, 0, 0.0003], ["Zr", "1b", 0.6241, 0.5, 0.749], ["Ti", "1a", 0.7486, 0, 0.4967], ["Ti", "1b", 0.1221, 0.5, 0.7465], ["Ti", "1b", 0.3751, 0.5, 0.25], ["Ti", "1b", 0.8736, 0.5, 0.2503], ["Rh", "1a", 0.1832, 0, 0.8708], ["Rh", "1a", 0.4398, 0, 0.3733], ["Rh", "1a", 0.6879, 0, 0.8745], ["Rh", "1a", 0.9315, 0, 0.3721], ["Rh", "1b", 0.0659, 0.5, 0.1294], ["Rh", "1b", 0.3064, 0.5, 0.6245], ["Rh", "1b", 0.5619, 0.5, 0.1287], ["Rh", "1b", 0.8135, 0.5, 0.6206], ["Bi", "1a", 0.1255, 0, 0.2514], ["Bi", "1a", 0.3707, 0, 0.7493], ["Bi", "1a", 0.624, 0, 0.2507], ["Bi", "1a", 0.8749, 0, 0.7445], ["Bi", "1b", 0.2484, 0.5, 0.9987], ["Bi", "1b", 0.5013, 0.5, 0.4972], ["Bi", "1b", 0.7515, 0.5, 0.0038], ["Bi", "1b", 0.9939, 0.5, 0.4959]], "relaxed_in": "r²SCAN", "starting_structure": "a calculated one from the Open Quantum Materials Database"}, "values": {"sites": {"Zr1": {"Vzz_1e21_V_per_m2": 0.35, "asymmetry": 0.58, "isotope": "91Zr", "quadrupole_coupling_size_MHz": 1.47, "highest_NQR_line_MHz": 0.418}, "Zr2": {"Vzz_1e21_V_per_m2": -0.69, "asymmetry": 0.45, "isotope": "91Zr", "quadrupole_coupling_size_MHz": 2.95, "highest_NQR_line_MHz": 0.853}, "Zr3": {"Vzz_1e21_V_per_m2": -0.61, "asymmetry": 0.4, "isotope": "91Zr", "quadrupole_coupling_size_MHz": 2.61, "highest_NQR_line_MHz": 0.76}, "Zr4": {"Vzz_1e21_V_per_m2": 0.47, "asymmetry": 0.52, "isotope": "91Zr", "quadrupole_coupling_size_MHz": 1.99, "highest_NQR_line_MHz": 0.57}, "Ti1": {"Vzz_1e21_V_per_m2": -0.24, "asymmetry": 0.72, "isotope": "49Ti", "quadrupole_coupling_size_MHz": 1.46, "highest_NQR_line_MHz": 0.295}, "Ti2": {"Vzz_1e21_V_per_m2": -0.28, "asymmetry": 0.87, "isotope": "49Ti", "quadrupole_coupling_size_MHz": 1.67, "highest_NQR_line_MHz": 0.329}, "Ti3": {"Vzz_1e21_V_per_m2": 0.37, "asymmetry": 0.84, "isotope": "49Ti", "quadrupole_coupling_size_MHz": 2.22, "highest_NQR_line_MHz": 0.439}, "Ti4": {"Vzz_1e21_V_per_m2": 0.22, "asymmetry": 0.12, "isotope": "49Ti", "quadrupole_coupling_size_MHz": 1.31, "highest_NQR_line_MHz": 0.281}, "Rh1": {"Vzz_1e21_V_per_m2": -2.3, "asymmetry": 0.68}, "Rh2": {"Vzz_1e21_V_per_m2": -1.75, "asymmetry": 0.15}, "Rh3": {"Vzz_1e21_V_per_m2": -0.24, "asymmetry": 0.96}, "Rh4": {"Vzz_1e21_V_per_m2": -1.82, "asymmetry": 0.13}, "Rh5": {"Vzz_1e21_V_per_m2": -2.25, "asymmetry": 0.93}, "Rh6": {"Vzz_1e21_V_per_m2": 2.25, "asymmetry": 0.02}, "Rh7": {"Vzz_1e21_V_per_m2": -2.29, "asymmetry": 0.81}, "Rh8": {"Vzz_1e21_V_per_m2": -1.68, "asymmetry": 0.11}, "Bi1": {"Vzz_1e21_V_per_m2": -11.0, "asymmetry": 0.4, "Vzz_axis": "at 55° to its shortest bond (to Rh)", "isotope": "209Bi", "quadrupole_coupling_size_MHz": 112, "highest_NQR_line_MHz": 18.5}, "Bi2": {"Vzz_1e21_V_per_m2": -7.13, "asymmetry": 0.15, "Vzz_axis": "at 31° to its shortest bond (to Rh)", "isotope": "209Bi", "quadrupole_coupling_size_MHz": 72.8, "highest_NQR_line_MHz": 12.1}, "Bi3": {"Vzz_1e21_V_per_m2": -6.07, "asymmetry": 0.74, "Vzz_axis": "at 55° to its shortest bond (to Rh)", "isotope": "209Bi", "quadrupole_coupling_size_MHz": 61.9, "highest_NQR_line_MHz": 9.85}, "Bi4": {"Vzz_1e21_V_per_m2": 5.08, "asymmetry": 0.45, "Vzz_axis": "at 85° to its shortest bond (to Rh)", "isotope": "209Bi", "quadrupole_coupling_size_MHz": 51.8, "highest_NQR_line_MHz": 8.5}, "Bi5": {"Vzz_1e21_V_per_m2": 11.7, "asymmetry": 0.03, "Vzz_axis": "at 53° to its shortest bond (to Rh)", "isotope": "209Bi", "quadrupole_coupling_size_MHz": 120, "highest_NQR_line_MHz": 20.0}, "Bi6": {"Vzz_1e21_V_per_m2": 6.14, "asymmetry": 0.16, "Vzz_axis": "towards a neighbouring Rh", "isotope": "209Bi", "quadrupole_coupling_size_MHz": 62.7, "highest_NQR_line_MHz": 10.4}, "Bi7": {"Vzz_1e21_V_per_m2": 5.66, "asymmetry": 0.27, "Vzz_axis": "at 54° to its shortest bond (to Rh)", "isotope": "209Bi", "quadrupole_coupling_size_MHz": 57.7, "highest_NQR_line_MHz": 9.56}, "Bi8": {"Vzz_1e21_V_per_m2": 5.51, "asymmetry": 0.9, "Vzz_axis": "at 77° to its shortest bond (to Rh)", "isotope": "209Bi", "quadrupole_coupling_size_MHz": 56.3, "highest_NQR_line_MHz": 8.74}}}, "ground_state": {"method": "r²SCAN", "program": "dft", "energy_above_hull_meV_per_atom": 10, "magnetic_order": "none"}, "notes_on_the_results": {"notes": ["By Löwdin's projections, Bi1's p orbital along the axis of Vzz holds 1.22 electrons, and the two across it 1.22 each on average; Bi2's p orbital along the axis of Vzz holds 1.23 electrons, and the two across it 1.22 each on average; Bi5's p orbital along the axis of Vzz holds 1.22 electrons, and the two across it 1.22 each on average. These counts move charge from anions to cations, so they compare only between sites with like neighbours, and to about 0.03 electron. In our tests an imbalance of under 0.2 electron followed the gradient poorly.", "Where the asymmetry is near 1, Vzz's sign and axis say little.", "The remaining notes are on the crystal's structure and ground state.", "Spin–orbit coupling narrows the gap in r²SCAN little, if at all. In our tests on such compounds of Pb, Bi or Po, that gap was typically 20 to 30% narrower than HSE06's, which may itself be too wide."]}, "run_times": {"this_property": ["r²SCAN single point with electric field gradients (24 atoms, 72 k-points, 800 eV cutoff): 2.1 min on 16 vCPUs (AMD EPYC).", "r²SCAN single point (24 atoms, 72 k-points): 59 s on 16 vCPUs (AMD EPYC).", "Together these used 50 vCPU-minutes."]}}